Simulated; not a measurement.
{"formula": "Na3Tl2I5", "space_group": "R-3m", "property": "effective masses", "method": {"name": "r²SCAN+rVV10 without spin–orbit coupling or phonons, as the bare bands' conductivity masses, averaged over each edge's carriers at 300 K", "program": "The DFT code and BoltzTraP2 26.3.1", "known_error": "Without spin–orbit coupling, masses in compounds of Tl, Pb, Bi, Po or At can be far off, and in our tests on two lead chalcogenides were about four times the measured ones or more."}, "notes": ["A carrier's mass is the harmonic mean over directions.", "The distance to the next band is the least at one k-point, among the states within 0.1 eV of the edge.", "Spin–orbit coupling on its heavy atoms can change the masses markedly.", "Coordinates of k are in the reciprocal axes of the conventional cell.", "The remaining notes are on the crystal's structure and ground state.", "Without spin–orbit coupling, the gap in r²SCAN+rVV10 of a halide of Tl or Pb is typically about 10% too narrow.", "With spin–orbit coupling a gap in r²SCAN+rVV10 is usually too narrow, so it needn't be nearer the real one than the gap without."], "structure": {"cell": {"a": 4.622, "c": 58.963}, "sites": [["Na", "3a", 0, 0, 0], ["Na", "6c", 0, 0, 0.1974], ["Tl", "6c", 0, 0, 0.4013], ["I", "3b", 0, 0, 0.5], ["I", "6c", 0, 0, 0.1057], ["I", "6c", 0, 0, 0.303]], "relaxed_in": "r²SCAN+rVV10", "starting_structure": "a calculated one, made by putting other elements into a structure from the Materials Project or the Crystallography Open Database and relaxing it with the learned potential PET-OMat"}, "values": {"electron_mass_mₑ": 0.66, "electron_masses_by_direction_mₑ": {"in the ab plane": 0.7, "along c": 0.6}, "electron_density_of_states_mass_mₑ": 1.4, "effective_density_of_conduction_states_at_300_K_per_cm3": 4.2e+19, "conduction_bottom_at": "zone-boundary point k = (0.5, 0, 0.5)", "distance_to_the_next_conduction_band_eV": 0.31, "hole_mass_mₑ": 0.84, "hole_masses_by_direction_mₑ": {"in the ab plane": 1.5, "along c": 0.44}, "hole_density_of_states_mass_mₑ": 1.0, "effective_density_of_valence_states_at_300_K_per_cm3": 2.6e+19, "valence_top_at": "Γ", "distance_to_the_next_valence_band_eV": 0.33}, "ground_state": {"method": "r²SCAN+rVV10", "program": "dft", "energy_above_hull_meV_per_atom": 15, "magnetic_order": "none"}, "run_times": {"this_property": ["r²SCAN+rVV10 single point with band energies (10 atoms, 25 k-points, bands at 24 k-points): 11 s on 4 vCPUs (Intel Xeon).", "r²SCAN+rVV10 single point with band energies, 4 runs (10 atoms, 25 k-points): from 15 s (bands at 320 k-points) to 23 s (bands at 159 k-points) on 16 vCPUs (Intel Xeon), summing to 75 s.", "BoltzTraP2, band interpolation and Boltzmann transport (10 atoms, 4 bands, 345 irreducible k-points): 3 s on 4 vCPUs (Intel Xeon).", "Together these used 21 vCPU-minutes."]}}